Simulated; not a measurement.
{"formula": "Sr3Pd2Sb4", "space_group": "C2/m", "property": "orbital make-up of the electronic states", "method": {"name": "r²SCAN+rVV10, with Löwdin's projections of the states", "program": "our DFT code", "known_error": "In our tests on 61 crystals, our DFT code and VASP agreed within 0.05 eV on a centre and 1 point on a share nine times in ten, but another choice of orbitals often changes a share by 10 to 60% of itself, and typically moves a centre by 0.1 eV, or by 0.3 for an early metal's d and 0.7 for a metal's p."}, "notes": ["Our DFT code projects the states on free atoms' orbitals, made orthogonal by Löwdin's method, and our own script averages over energy, so counts and shares are approximate.", "A shell's centre is the mean energy of the middle 80% of its filled states, over all its element's atoms, and its marks are the means around their 10% and 90% points. Its count includes its share of the bonds, so a formally empty shell has one too.", "Energies are from the Fermi level, and states are counted down to −12 eV, or −17 for Sb 5s and Sb 5p. A shell may have gaps between its marks, so its centre is a mean and needn't be a level. Weight in a distant band can pull a mark far out, and the centre too.", "Densities of states are of both spins, and are converged to about 5%, except beside narrow peaks and in dips. Those at the Fermi level are averaged over about 0.1 eV, so beside a steep edge they take in its tail.", "The rest of the states lies in shells that aren't named, such as most elements' outer s, or in no orbital, as between the atoms. Most metals' empty p shells aren't projected on, so their neighbours' counts and shares take in part of that weight.", "The empty d shell of Sr is projected on for the shares, and not for the counts.", "The d shell of Sr is wide enough to take in part of the neighbours' states, so its weight at the Fermi level can be too high.", "These states are calculated without spin–orbit coupling, which would split Sb 5p."], "structure": {"cell": {"a": 12.016, "b": 4.776, "c": 9.052, "beta": 100.66}, "sites": [["Sr", "2a", 0, 0, 0], ["Sr", "4i", 0.3417, 0, 0.3402], ["Pd", "4i", 0.3943, 0, 0.7138], ["Sb", "4i", 0.0641, 0, 0.3801], ["Sb", "4i", 0.2816, 0, 0.9296]], "relaxed_in": "r²SCAN+rVV10", "starting_structure": "a calculated one from the Alexandria database"}, "values": {"filled_shells": {"Pd 4d": {"electrons_per_atom": 9.5, "centre_eV": -2.88, "lower_mark_eV": -4.2, "upper_mark_eV": -1.5}, "Sb 5s": {"electrons_per_atom": 1.7, "centre_eV": -9.52, "lower_mark_eV": -11.1, "upper_mark_eV": -5.0}, "Sb 5p": {"electrons_per_atom": 4.0, "centre_eV": -2.74, "lower_mark_eV": -5.3, "upper_mark_eV": -0.6}}, "states_at_the_fermi_level_per_eV_per_atom": 0.35, "mean_states_per_eV_per_atom_in_ranges_from_the_fermi_level": {"−1.5 to 0 eV": 0.56, "−0.3 to 0 eV": 0.49, "0 to 0.3 eV": 0.22, "0 to 1.5 eV": 0.25}, "shares_at_the_fermi_level_percent": {"Sb 5p": 53, "Sr 4d": 21, "Pd 4d": 18, "Sb 5s": 2, "the rest": 5}, "states_at_the_fermi_level_per_eV_per_atom_of_its_element": {"Sr 4d": 0.22, "Pd 4d": 0.29, "Sb 5s": 0.018, "Sb 5p": 0.42}}, "ground_state": {"method": "r²SCAN+rVV10", "program": "our DFT code", "energy_above_hull_meV_per_atom": 36, "magnetic_order": "none"}, "notes_on_the_results": {"notes": ["Within 1.5 eV of the Fermi level the density of states, per eV and atom and averaged over about 0.1 eV, is highest (0.86) at the lower end of that range. Within 1.5 eV of the Fermi level it is lowest (0.16) at +0.40 eV."]}, "run_times": {"this_property": ["Our DFT code, r²SCAN+rVV10 single point with density of states, 2 runs (9 atoms, 256 k-points, 1,800-point k-mesh for the density of states): 53 to 58 s each on 16 vCPUs (AMD EPYC).", "Of these, the runs added for the analysis of the shells (methods run: r²SCAN+rVV10) used 15 vCPU-minutes.", "Of these, the runs added for the analysis of the Fermi level (methods run: r²SCAN+rVV10) used 14 vCPU-minutes.", "A calculation may also rest on runs that weren't added for it."]}}